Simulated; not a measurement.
{"formula": "MnSiO3", "space_group": "Pbcn", "property": "electronic permittivity and Born charges", "method": {"name": "HSE06 perturbation theory, with the ions held, on the structure from r²SCAN+U (U = 1.7 eV on Mn), in its magnetic order", "program": "dft", "known_error": "In our tests of HSE06 on 15 magnetic insulators, beside four in which it gave no value or didn't finish, the electronic permittivity was typically 6% from the measured one, and no crystal's mean error was much over 10%, except in two compounds of Eu, whose values were 20 and 51% too high."}, "notes": ["The indices and the reflectance, at normal incidence, hold well below the gap and above the vibrations, and the polarisability is by Clausius and Mossotti's relation. A single permittivity is a mean over directions, and the single index and the reflectance follow from the mean electronic permittivity. The principal indices are listed lowest first, and the birefringence is their spread.", "Tensors have x along a and y in the plane of a and b, and a Born tensor is that of the atom at its site's listed position, with a row for each direction of the field. An element's sites are numbered in the structure's order.", "The structure's stability wasn't tested in HSE06.", "The remaining notes are on the crystal's structure and ground state.", "In our tests on oxides of divalent Mn or Ni, the gap in r²SCAN with a U was mostly too narrow, by up to 1.8 eV.", "r²SCAN+U can choose the wrong magnetic order, or give one to a crystal that really has none."], "caution": "The crystal's structure or ground state is in some doubt; see the notes after the results.", "structure": {"cell": {"a": 9.442, "b": 9.155, "c": 5.395}, "sites": [["Mn", "4c", 0, 0.1007, 0.25], ["Mn", "4c", 0, 0.7361, 0.25], ["Si", "8d", 0.2057, 0.4127, 0.0856], ["O", "8d", 0.123, 0.0914, 0.587], ["O", "8d", 0.1271, 0.258, 0.0656], ["O", "8d", 0.1504, 0.4969, 0.8308]], "relaxed_in": "r²SCAN+U (U = 1.7 eV on Mn)", "starting_structure": "a calculated one from the Alexandria database"}, "values": {"electronic_permittivity": 2.99, "refractive_index": 1.73, "principal_refractive_indices": [1.727, 1.728, 1.734], "birefringence": 0.006, "reflectance_below_the_gap": 0.071, "electronic_polarisability_Å3_per_formula_unit": 5.55, "electronic_permittivity_tensor": [[2.99, 0, 0], [0, 2.98, 0], [0, 0, 3.01]], "born_charges_e": [{"site": "Mn1", "mean": 2.38, "tensor": [[2.23, 0, 0.01], [0, 2.47, 0], [-0.07, 0, 2.44]]}, {"site": "Mn2", "mean": 2.32, "tensor": [[2.3, 0, 0.34], [0, 2.38, 0], [0.24, 0, 2.28]]}, {"site": "Si", "mean": 3.34, "tensor": [[3.44, 0.36, 0.05], [0.04, 3.14, 0.25], [0.08, 0.18, 3.44]]}, {"site": "O1", "mean": -1.92, "tensor": [[-2.43, 0.03, -0.03], [0.12, -1.66, 0.02], [0.03, -0.02, -1.66]]}, {"site": "O2", "mean": -1.85, "tensor": [[-1.78, -0.63, -0.15], [-0.6, -2.08, 0.06], [-0.15, 0.11, -1.7]]}, {"site": "O3", "mean": -1.92, "tensor": [[-1.49, -0.16, -0.02], [-0.15, -1.83, 0.76], [0, 0.82, -2.44]]}]}, "measured": ["Measured on MnSiO3 (rhodonite, P-1): refractive index 1.724 (natural mineral).", "Measured on MnSiO3 (rhodonite, P-1): refractive index 1.733 (at 589 nm).", "Measured on MnSiO3 (rhodonite, P-1): refractive index 1.72 (single crystal, at 589 nm, mean of the principal indices).", "Measured on MnSiO3 (rhodonite, P-1): size of the birefringence 0.013 (single crystal, at 589 nm).", "Measured on MnSiO3 (rhodonite, P-1): size of the birefringence 0.014 (natural gem material).", "Measured on MnSiO3 (rhodonite, P-1): size of the birefringence 0.011 (single crystal, at 589 nm)."], "ground_state": {"method": "r²SCAN+U", "program": "dft", "energy_above_hull_meV_per_atom": 6, "magnetic_order": "antiferromagnetic"}, "notes_on_the_results": {"notes": ["The remaining notes are on the crystal's structure and ground state.", "The crystal lies 6 meV per atom above another structure of this formula, a measured one (COD 1544673) in space group P-1."]}, "run_times": {"this_property": ["HSE06 single point (40 atoms, 8 k-points, spin-polarised): 80 s on 16 vCPUs (AMD EPYC).", "HSE06 DFPT permittivity and Born charges with their ground state (40 atoms, 8 k-points, spin-polarised): 16 min on 32 vCPUs (AMD EPYC).", "Together these used 9.1 vCPU-hours."]}}